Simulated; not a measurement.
{"formula": "CePO4", "space_group": "P2_1/c", "property": "relaxed structure and ground state", "method": {"name": "AM05", "program": "VASP 6.6.1", "in_general": "The crystal is relaxed with density functional theory in VASP, a plane-wave PAW code, using AM05, a GGA functional, with spin. DFT starts from a learned potential's guess (PET-MAD or PET-OMat) where that lies near the starting structure, and from the starting structure too where the guess goes far. A few collinear magnetic orders are tried wherever a moment survives, and the relaxation keeps the starting symmetry unless such an order lowers it. All this is at 0 K, for perfectly ordered crystals, without zero-point energy, spin–orbit coupling, a Hubbard U or long-range dispersion forces. VASP gives the energies, forces and stresses, and our own optimiser moves the atoms and the cell, with the stress corrected for the finite cutoff.", "caveats": ["The ground state's runs didn't search the filling of the open d or f shell, so a state of lower energy, perhaps with a gap, may have been missed."]}, "notes": ["Ce's 4f electrons are in the valence. Functionals often place such levels poorly, and we haven't tested AM05 on them."], "caution": "Some of these results are doubtful; see the notes after them.", "values": {"volume_Å3_per_atom": 12.46, "density_g_per_cm3": 5.22, "band_gap_eV": 0.0, "magnetic_order": "ferromagnetic", "net_spin_moment_μB_per_formula_unit": 1.0, "largest_atomic_spin_moment_μB": 0.94}, "structure": {"cell": {"a": 6.432, "b": 7.022, "c": 8.184, "beta": 125.98}, "sites": [["Ce", "4e", 0.1839, 0.158, 0.2848], ["P", "4e", 0.3079, 0.6624, 0.1956], ["O", "4e", 0.1156, 0.6683, 0.6181], ["O", "4e", 0.1909, 0.5048, 0.2501], ["O", "4e", 0.3351, 0.6044, 0.0266], ["O", "4e", 0.4153, 0.213, 0.1268]], "relaxed_in": "AM05", "starting_structure": "a measured one from the Crystallography Open Database", "before_relaxation": {"space_group": "P2_1/c", "cell": {"a": 6.465, "b": 7.016, "c": 8.215, "beta": 126.52}, "sites": [["Ce", "4e", 0.1817, 0.1591, 0.2818], ["P", "4e", 0.3077, 0.6635, 0.1953], ["O", "4e", 0.1171, 0.668, 0.6189], ["O", "4e", 0.195, 0.5055, 0.2492], ["O", "4e", 0.3297, 0.6054, 0.0255], ["O", "4e", 0.416, 0.2164, 0.1268]]}}, "measured": ["Measured at an unlisted temperature: a = 6.465 Å, b = 7.016 Å, c = 8.215 Å and β = 126.52° (Ni et al., American Mineralogist 80, 21, 1995; COD 9001648). The relaxed volume is 0.1% smaller. In the measured cell, the relaxed fractional coordinates put every atom within 0.04 Å of its measured place."], "notes_on_the_results": {"notes": ["Relaxed CePO₄: space group P2_1/c, 24 atoms in the primitive cell, 12.46 Å³ per atom, 5.22 g/cm³", "Neighbours: Ce has 9 O at 2.44 to 2.76 Å [1 more O at 3.23 Å]. P has 4 O (2 at 1.54, 1 at 1.55 and 1 at 1.56 Å). O1 has 1 P at 1.56 Å and 3 Ce (1 at 2.57, 1 at 2.67 and 1 at 2.76 Å). O2 has 1 P at 1.54 Å and 2 Ce at 2.46 and 2.50 Å. O3 has 1 P at 1.55 Å and 2 Ce at 2.45 and 2.55 Å. O4 has 1 P at 1.54 Å and 2 Ce at 2.44 and 2.51 Å.", "Elemental O couldn't be calculated in AM05, so there is no formation energy.", "Magnetism: undecided, since the lowest states are too close to rank with confidence. One has opposed spins and no net moment, and the results here are for another, which is ferromagnetic, with a net moment of 1.00 μB per formula unit (μ₀M = 0.156 T). The moments within atomic spheres, whose radii are about 0.4 of each atom's shortest bond and so grow with it, are Ce 0.94 μB.", "This is the lowest state found from ten collinear starts. On the structure relaxed from parallel spins, rougher runs with fewer k-points give the states these energies in meV per Ce, by the share of Ce–Ce pairs that are opposed: parallel, 0; none at 4.08 Å, all at 4.13 Å, none at 4.29 Å, none at 4.39 Å and all at 5.37 Å, +6.0; none at 4.08 Å, none at 4.13 Å, all at 4.29 Å, all at 4.39 Å and none at 5.37 Å, +8.1; half at 4.08 Å, none at 4.13 Å, half at 4.29 Å, none at 4.39 Å and half at 5.37 Å, +9.8; all at 4.08 Å, none at 4.13 Å, all at 4.29 Å, none at 4.39 Å and all at 5.37 Å, +17.0. With the full k-points, and relaxed only where that promised a gain, the best other state lies 5.3 meV per Ce higher. The list leaves out further states, from +10.2 up.", "Band gap (AM05): none, or under 0.05 eV, as the valence and conduction bands touch or nearly do. The density of states at the Fermi level, averaged over about 0.1 eV, is 1.94 per eV per atom. Its spin polarisation is 100%, in favour of the majority spin. It is a half-metal: the minority spin has a gap of 4.23 eV, with the Fermi level 3.64 eV above the gap's lower edge."]}, "run_times": {"this_calculation": ["The learned potential PET-MAD, first guess at the structure, which DFT may not use (24 atoms): 14 s on 4 vCPUs (AMD EPYC).", "VASP, AM05 single point, 15 runs: from 75 s (24 atoms, 48 k-points, light settings) to 1.8 h (48 atoms, 24 k-points, spin-polarised, light settings) on 32 vCPUs, summing to 6.7 h.", "The learned potential PET-OMat, finite-difference Hessian to precondition DFT's relaxation (24 atoms): 12 s on 4 vCPUs (AMD EPYC).", "VASP, AM05 relaxation (24 atoms, 72 k-points, spin-polarised, 4 steps): 27 min on 32 vCPUs (AMD EPYC).", "VASP, AM05 single point with band energies (24 atoms, 144 k-points, bands at 134 k-points, spin-polarised): 22 min on 32 vCPUs (AMD EPYC).", "Together these used 241 vCPU-hours."]}}